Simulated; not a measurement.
{"formula": "Hf2Mn3Si", "space_group": "C2/m", "property": "electric field gradients and quadrupole couplings", "method": {"name": "r²SCAN", "program": "dft", "known_error": "In our tests on 74 crystals, none a known magnet or with a U, 83 quadrupole couplings lay typically 10% from the measured ones, but small ones can be far off, and in four salts with nearly degenerate d orbitals Fe's Mössbauer splittings were mostly 1.6 to 3 times too large."}, "notes": ["The gradients are for atoms at rest. Vzz is the tensor's principal value of largest size. A coupling is the size of eQVzz/h, for the isotope's tabulated quadrupole moment Q (Stone, IAEA, INDC(NDS)-0833, 2021). A site's number counts its element's sites in the structure's order.", "Spin–orbit coupling is left out, which can move the gradients at and beside Hf. In our tests it moved some heavy elements' by next to nothing, and Bi's in Bi₂Se₃ by over half.", "The gradients are those of the magnetic state, whose order, uneven filling of the orbitals or slight distortion can give a site a gradient or an asymmetry that the structure's symmetry forbids. Where it makes a site's atoms differ, the largest is given. An NQR line leaves out the hyperfine field of that order, which would split it.", "The remaining notes are on the crystal's structure and ground state.", "r²SCAN can give a metal moments that are too large, or that the real one lacks, and can choose the wrong order."], "caution": "Some of these results are doubtful; see the notes after them.", "values": {"sites": {"Hf": {"Vzz_1e21_V_per_m2": -7.88, "asymmetry": 0.23, "isotope": "177Hf", "quadrupole_coupling_size_MHz": 642, "highest_NQR_line_MHz": 137}, "Mn1": {"Vzz_1e21_V_per_m2": -2.06, "asymmetry": 0.71, "Vzz_axis": "at 32° to its shortest bond (to Mn)", "isotope": "55Mn", "quadrupole_coupling_size_MHz": 16.4, "highest_NQR_line_MHz": 4.56}, "Mn2": {"Vzz_1e21_V_per_m2": -3.66, "asymmetry": 0.3, "Vzz_axis": "towards a neighbouring Mn", "isotope": "55Mn", "quadrupole_coupling_size_MHz": 29.2, "highest_NQR_line_MHz": 8.62}, "Si": {"Vzz_1e21_V_per_m2": -1.45, "asymmetry": 1.0}}}, "structure": {"cell": {"a": 8.543, "b": 5.103, "c": 5.025, "beta": 124.39}, "sites": [["Hf", "4i", 0.3774, 0, 0.6285], ["Mn", "2a", 0, 0, 0], ["Mn", "4e", 0.25, 0.25, 0], ["Si", "2c", 0, 0, 0.5]], "relaxed_in": "r²SCAN", "starting_structure": "a calculated one from the Alexandria database"}, "ground_state": {"method": "r²SCAN", "program": "dft", "energy_above_hull_meV_per_atom": 60, "magnetic_order": "ferrimagnetic"}, "notes_on_the_results": {"notes": ["By Löwdin's projections, Mn1's d orbitals hold 5.72 electrons, and dxy + dx²−y² − (dxz + dyz)/2 − dz² is +0.03, with z along the axis of Vzz; Mn2's d orbitals hold 5.77 electrons, and dxy + dx²−y² − (dxz + dyz)/2 − dz² is −0.11, with z along the axis of Vzz. These counts move charge from anions to cations, so they compare only between sites with like neighbours, and to about 0.03 electron. A positive imbalance makes Vzz more positive, but uneven p orbitals, which aren't counted, often outweigh it.", "At Hf and Si, a coarser mesh of k-points may change the gradient by up to a quarter, or by 0.04 × 10²¹ V/m² where it is small.", "Where the asymmetry is near 1, Vzz's sign and axis say little.", "The remaining notes are on the crystal's structure and ground state.", "Another structure of this formula, one built by analogy with a form of Hf₂Fe₃Si, in space group P6_3/mmc, lies 10 meV per atom below the crystal."]}, "run_times": {"this_property": ["r²SCAN single point with electric field gradients, 2 runs (6 atoms, spin-polarised): 77 s (13×13×13 k-mesh) and 2.4 min (4,352 k-points) on 16 vCPUs (AMD EPYC).", "r²SCAN single point (6 atoms, 10×10×10 k-mesh, spin-polarised): 40 s on 16 vCPUs (AMD EPYC).", "Together these used 70 vCPU-minutes."]}}